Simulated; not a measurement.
{"film": "amorphous Hf₂Si₂O₅N₂", "guest": "Ba", "method": "Plane-wave PAW DFT in our DFT code, at Γ, in fixed periodic cells with one added atom of the guest. Many starts were proposed by a learned potential, and r²SCAN found every structure here, with a cutoff of 330 eV, coarse grids and a held total spin. Energies are single points at those structures, with a free spin and the program's search for lower electronic states, in r²SCAN, r²SCAN+rVV10 and PBEsol at 570 eV, and in HSE06 and DD-PBE0 at 510 eV. (The cutoffs are smooth, and the program's warnings quote their upper ends, 10% higher.) Another method may prefer another site, spin or path than r²SCAN's. DD-PBE0 is PBE0 with 1/ε∞ of exact exchange, here 0.27. A full shell with a wide gap was tested for a magnetic state only in r²SCAN. There is no spin–orbit coupling, and no thermal or zero-point term. A cell's highest filled and lowest empty Kohn–Sham levels are given where they lie at the guest, shifted for its images, which can put them outside the gap.", "cells": "The film is modelled by 6 periodic cells, with no surface, which were chosen from 12 for a low energy, a wide gap and few dangling bonds. First the learned potential PET-MAD-S 1.6 quenched them from the melt at a median rate of about 70 K/ps, with springs to keep hot anions from pairing. r²SCAN, in an earlier build of our DFT code, then aged each by keeping whichever of over 100 local disturbances lowered it, and r²SCAN+rVV10 relaxed it to zero stress. This record uses 2 of them.", "check_against_measurements": "We found no measured energy of solution or charge level to check these against. Ten ions' bonds in silica, two silicate glasses and As₂Se₃ were a mean of 3.7% from those in X-ray absorption, and mostly too long, which missed our mark of 3%. The measured ions have compensating charges nearby, which these lack, and six are in a glass of another composition.", "known_errors": "Cells scatter by a median 0.14 eV, and in 10 trials another seed's first search moved the stablest energy by a mean of 0.15 eV (each about 6% of a typical one), and at worst by 0.65 eV. In cells four times as large, 9 energies at charge +1 moved by a mean of 0.02 eV (about 1%), 16 at +2 by 0.10 eV (2%), and 10 at higher charges by 0.25 eV (5%), and at worst by 0.53 eV. About a tenth of charged sites have a potential that is centred away from the guest, and can be further off. VASP's r²SCAN, at the same structures, differed from 21 energies of solution by a mean of 0.04 eV (1.5%). A search twice as hard found a site over 0.1 eV lower for 16 of 81 charges, and ended that much higher for 3. Real films have rarer and deeper sites, and other defects, than a few small cells do, and their density may differ.", "film_alone": {"atoms_in_a_cell": {"Hf": 20, "N": 20, "O": 50, "Si": 20}, "density_g_per_cm3": 6.31, "r²SCAN_permittivity_at_Γ_as_a_median_of_three_cells": {"static": 11.9, "optical": 3.76}, "gap_at_Γ_eV": {"r²SCAN": 3.48, "r²SCAN+rVV10": 3.44, "PBEsol": 3.03, "HSE06": 4.38, "DD-PBE0": 5.3}}, "definitions": "An energy of solution is that of moving one atom from its own crystal (bcc Ba, relaxed in each semilocal method on a dense mesh), or from the vacuum, to the lowest site found in a cell. Any electrons go to or from the middle of that method's gap. A real contact sets another Fermi level, and each eV higher adds the charge × 1 eV, so a negative energy needn't mean that the metal dissolves. A charge is the whole cell's, and needn't be the guest's oxidation state. Its images are corrected by Kumagai and Oba's scheme. Charges from 0 to +2 were tried. A learned potential relaxed over 100 starts in a cell, in its voids and its bonds, and at each charge r²SCAN relaxed the lowest few and some others. The guest replaces no atom, so a slow reaction with the film could end lower. A charge has values only if r²SCAN leaves no loose electron, hole or spin in the film in at least half of the cells, though the film's own bonds may take up or give a pair of electrons. A level under 0 or over the gap lies in a band. Two of the film's atoms count as bonded up to 0.33 Å over their covalent radii's sum, unless both are Si, Ge, B or P and they share two or more N, O or C neighbours. A bond is listed as broken or made only if their distance also changes by over 0.5 Å, and a metal's contacts with metals, Si or Ge aren't listed.", "stablest_charge_at_mid-gap": {"r²SCAN": "+2", "r²SCAN+rVV10": "+2", "PBEsol": "+2", "HSE06": "+2", "DD-PBE0": "+2"}, "its_mean_energy_of_solution_eV": {"from_its_crystal": {"r²SCAN": -3.45, "r²SCAN+rVV10": -3.87, "PBEsol": -3.27}, "from_the_free_atom": {"r²SCAN": -5.46, "r²SCAN+rVV10": -6.06, "PBEsol": -5.38, "HSE06": -5.14, "DD-PBE0": -5.25}}, "references'_moments_μB": {"an_atom_of_its_crystal": {"r²SCAN": 0.0, "r²SCAN+rVV10": 0.1, "PBEsol": 0.0}}, "methods_agree_on": {"the_sign_from_its_crystal": true, "the_sign_from_the_free_atom": true}, "by_charge": {"+2": {"mean_from_its_crystal_eV": {"r²SCAN": -3.45, "r²SCAN+rVV10": -3.87, "PBEsol": -3.27}, "mean_from_the_free_atom_eV": {"r²SCAN": -5.46, "r²SCAN+rVV10": -6.06, "PBEsol": -5.38, "HSE06": -5.14, "DD-PBE0": -5.25}, "r²SCAN_lowest_sites": {"cell 1": {"from_its_crystal_eV": -3.36, "charge_correction_in_that_eV": 0.65, "film's_bonds_changed": {"broken": {"Hf–O": 9, "Hf–N": 2, "Si–O": 1}, "made": {"Hf–O": 9, "Hf–N": 8, "Si–O": 1}}, "neighbours_Å": "O 2.61, O 2.63, O 2.65, O 2.74, O 2.84, O 2.88, O 3.06, O 3.16, N 3.38", "guest's_Bader_charge_e": 1.64, "cell's_moment_μB": 0, "atoms_within_3.6_Å_of_the_guest_xyz": "O 1.58 -0.99 1.83; O 0.36 1.64 -2.03; O -0.87 -2.33 0.93; O -1.40 -0.43 -2.32; O -0.54 2.59 1.01; O -1.26 0.07 2.58; O 2.40 1.44 1.24; Si -0.62 0.80 -2.99; O 0.46 -2.55 -1.81; Hf -0.05 -1.83 2.82; N 2.89 -0.69 -1.61; Si 2.89 0.00 1.92"}, "cell 2": {"from_its_crystal_eV": -3.53, "charge_correction_in_that_eV": 0.89, "film's_bonds_changed": "none", "neighbours_Å": "O 2.80, O 2.85, O 2.88, O 3.03, O 3.17, N 3.17, N 3.20", "guest's_Bader_charge_e": 1.7, "cell's_moment_μB": 0, "atoms_within_3.6_Å_of_the_guest_xyz": "O -0.10 -1.92 2.03; O 2.46 1.25 -0.72; O -1.03 -2.29 -1.41; O 0.71 1.72 -2.39; O -2.52 -1.43 1.27; N 1.34 -2.87 -0.10; N -1.83 1.12 -2.37; Si 1.10 -2.92 1.67; N -0.47 0.61 3.48; Si -0.43 1.13 -3.35; Si 0.16 -3.37 -1.20"}}}}, "charges_with_no_value": {"0": "In r²SCAN an electron lies in the film, away from the guest, in most or all of the cells.", "+1": "In r²SCAN an electron lies in the film, away from the guest, in most or all of the cells."}, "run_times": ["the guest's starting places, by geometry alone, 2 runs: 8 to 10 s each on 4 vCPUs (AMD EPYC 9755).", "relaxations with a learned potential, and not DFT, 12 runs (111 atoms): 7 to 42 s each on one shared H100.", "relaxations at each charge, in r²SCAN at the searches' cutoff, in our DFT code, 2 runs (111 atoms): 39 to 55 s each on one H100.", "single points in r²SCAN, then r²SCAN+rVV10, then PBEsol, with the search for lower states, in our DFT code, 6 runs (110 to 111 atoms): 100 to 1,174 s each on 8 vCPUs (AMD EPYC, AMD EPYC 9755).", "single points in HSE06, then DD-PBE0, with the search for lower states, in our DFT code, 2 runs (110 atoms): 17 to 23 s each on one H200.", "relaxations at each charge, in r²SCAN at the searches' cutoff, in our DFT code (111 atoms): 269 s on 4 vCPUs (AMD EPYC 9755).", "single points in HSE06, then DD-PBE0, with the search for lower states, in our DFT code, 4 runs (111 atoms): 19 to 52 s each on one H100.", "relaxations of the film with the guest taken out, in r²SCAN at the searches' cutoff, in our DFT code, 2 runs (110 atoms): 206 to 244 s each on 4 vCPUs (AMD EPYC 9755).", "the free atom in r²SCAN, in our DFT code (1 atoms): 441 s on 8 vCPUs (AMD EPYC).", "the free atom in r²SCAN+rVV10, in our DFT code (1 atoms): 303 s on 8 vCPUs (AMD EPYC).", "the free atom in PBEsol, in our DFT code (1 atoms): 15 s on 8 vCPUs (AMD EPYC).", "the free atom in HSE06, in our DFT code (1 atoms): 33 s on 8 vCPUs (AMD EPYC).", "the free atom in DD-PBE0, in our DFT code (1 atoms): 54 s on 8 vCPUs (AMD EPYC 9755).", "the guest's own crystal, relaxed in r²SCAN, in our DFT code (1 atoms): 53 s on 8 vCPUs (AMD EPYC).", "the guest's own crystal, relaxed in r²SCAN+rVV10, in our DFT code (1 atoms): 241 s on 8 vCPUs (AMD EPYC).", "the guest's own crystal, relaxed in PBEsol, in our DFT code (1 atoms): 17 s on 8 vCPUs (AMD EPYC)."]}